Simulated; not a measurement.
{"formula": "Rb2TeI6", "space_group": "P4/mnc", "property": "phonon spectrum", "method": {"name": "harmonic phonons by finite displacements in r²SCAN+rVV10", "program": "Our DFT code for the forces and phonopy 4.13 for the interpolation, with our own scripts for the force constants and sums", "known_error": "In our tests of r²SCAN, 11 of 136 crystals with a measured structure had an imaginary mode, and in 7 crystals whose lowest mode was at 20i to 73i cm⁻¹, VASP's lay within 9 cm⁻¹ of it."}, "notes": ["The force constants are from frozen waves at 6 distinct wavevectors, on a superlattice that is at least 15 Å across.", "The LO–TO splitting is from Born charges and ε∞ found by perturbation theory in our DFT code with r²SCAN.", "The optical frequencies at Γ are without the shift of the longitudinal modes.", "The zone's boundary is listed only where a wave doubles the cell.", "The dispersion's lines are in the reciprocal axes of the conventional cell, and run from Γ up to the wave that doubles the primitive cell. A point with * is interpolated, which is least sure for the lowest branches, and can make a real mode imaginary. At ζ = 0 the longitudinal modes have their shift for that direction.", "A negative frequency is an imaginary one.", "The values leave out spin–orbit coupling.", "The remaining notes are on the crystal's structure and ground state.", "The gap of a halide in r²SCAN+rVV10 is typically 25 to 35% too narrow, by our tests.", "With spin–orbit coupling a gap in r²SCAN+rVV10 is usually too narrow, so it needn't be nearer the real one than the gap without."], "caution": "Some of these results are doubtful; see the notes after them.", "structure": {"cell": {"a": 7.939, "c": 12.162}, "sites": [["Rb", "4d", 0, 0.5, 0.25], ["Te", "2a", 0, 0, 0], ["I", "4e", 0, 0, 0.2432], ["I", "8h", 0.2051, 0.3095, 0]], "relaxed_in": "r²SCAN+rVV10", "starting_structure": "a calculated one from the Materials Project"}, "values": {"has_imaginary_modes": true, "most_imaginary_frequency_cm-1": -9, "most_imaginary_at": "Γ", "highest_frequency_cm-1": 178, "optical_frequencies_at_gamma_cm-1": [-9, -9, 20, 20, 29, 30, 30, 30, 30, 30, 42, 42, 42, 45, 47, 47, 49, 49, 49, 49, 52, 55, 58, 58, 58, 62, 62, 65, 70, 70, 70, 73, 73, 74, 74, 74, 75, 77, 77, 108, 110, 110, 115, 118, 123, 151, 151, 155, 156, 156, 158], "highest_longitudinal_frequency_at_gamma_cm-1": 177, "frequencies_at_zone_boundary_cm-1": {"Z": [10, 10, 10, 10, 22, 22, 22, 22, 28, 28, 36, 36, 36, 36, 38, 38, 38, 38, 48, 48, 48, 48, 52, 52, 52, 52, 65, 65, 66, 66, 69, 69, 69, 69, 73, 73, 73, 73, 75, 75, 77, 77, 110, 110, 112, 112, 121, 121, 154, 154, 154, 154, 168, 168], "R": [17, 17, 18, 18, 21, 21, 28, 28, 30, 30, 34, 34, 40, 40, 41, 41, 42, 42, 46, 46, 52, 52, 53, 53, 56, 56, 59, 59, 61, 61, 65, 65, 68, 68, 71, 71, 74, 74, 74, 74, 75, 75, 111, 111, 112, 112, 120, 120, 141, 141, 147, 147, 178, 178], "X": [18, 18, 18, 18, 24, 24, 27, 27, 28, 28, 36, 36, 37, 37, 38, 38, 44, 44, 48, 48, 50, 50, 51, 51, 55, 55, 63, 63, 64, 64, 67, 67, 67, 67, 71, 71, 72, 72, 75, 75, 75, 75, 111, 111, 112, 112, 120, 120, 142, 142, 156, 156, 172, 172], "A": [20, 20, 20, 20, 28, 28, 32, 32, 32, 32, 36, 36, 36, 36, 39, 39, 47, 47, 47, 47, 50, 50, 54, 54, 60, 60, 60, 60, 64, 64, 64, 64, 64, 64, 68, 68, 72, 72, 74, 74, 74, 74, 111, 111, 111, 111, 119, 119, 155, 155, 155, 155, 159, 159], "M": [24, 24, 27, 27, 28, 28, 29, 29, 33, 33, 34, 34, 38, 38, 39, 39, 41, 41, 43, 43, 51, 51, 55, 55, 56, 56, 64, 64, 64, 64, 66, 66, 68, 68, 70, 70, 71, 71, 71, 71, 74, 74, 108, 108, 114, 114, 119, 119, 153, 153, 156, 156, 157, 157]}, "dispersion_cm-1": {"(ζ, 0, 0)": {"ζ = 0": [-9, -9, 0, 0, 0, 20, 21, 29, 30, 30, 30, 30, 32, 42, 42, 42, 45, 47, 49, 49, 49, 49, 50, 52, 55, 58, 58, 61, 61, 61, 65, 70, 70, 71, 73, 74, 74, 74, 74, 75, 77, 77, 108, 110, 110, 115, 118, 123, 151, 151, 155, 156, 158, 177], "ζ = 1/4*": [8, 10, 10, 14, 21, 23, 24, 27, 28, 31, 31, 35, 37, 38, 40, 42, 42, 47, 47, 49, 49, 50, 51, 52, 53, 57, 59, 62, 62, 65, 67, 67, 68, 70, 71, 73, 73, 73, 75, 75, 75, 77, 110, 110, 110, 113, 118, 122, 146, 150, 155, 157, 160, 176], "ζ = 1/2": [18, 18, 18, 18, 24, 24, 27, 27, 28, 28, 36, 36, 37, 37, 38, 38, 44, 44, 48, 48, 50, 50, 51, 51, 55, 55, 63, 63, 64, 64, 67, 67, 67, 67, 71, 71, 72, 72, 75, 75, 75, 75, 111, 111, 112, 112, 120, 120, 142, 142, 156, 156, 172, 172]}, "(ζ, ζ, 0)": {"ζ = 0": [-9, -9, 0, 0, 0, 20, 21, 29, 30, 30, 30, 30, 32, 42, 42, 42, 45, 47, 49, 49, 49, 49, 50, 52, 55, 58, 58, 61, 61, 61, 65, 70, 70, 71, 73, 74, 74, 74, 74, 75, 77, 77, 108, 110, 110, 115, 118, 123, 151, 151, 155, 156, 158, 177], "ζ = 1/4*": [14, 16, 19, 19, 25, 26, 27, 27, 28, 33, 35, 35, 36, 36, 38, 39, 42, 45, 47, 47, 48, 50, 51, 53, 54, 59, 60, 61, 65, 65, 65, 66, 68, 68, 70, 71, 71, 73, 73, 74, 74, 76, 108, 110, 113, 113, 118, 122, 152, 155, 156, 157, 157, 165], "ζ = 1/2": [24, 24, 27, 27, 28, 28, 29, 29, 33, 33, 34, 34, 38, 38, 39, 39, 41, 41, 43, 43, 51, 51, 55, 55, 56, 56, 64, 64, 64, 64, 66, 66, 68, 68, 70, 70, 71, 71, 71, 71, 74, 74, 108, 108, 114, 114, 119, 119, 153, 153, 156, 156, 157, 157]}, "(0, 0, ζ)": {"ζ = 0": [-9, -9, 0, 0, 0, 20, 20, 29, 30, 30, 30, 30, 30, 42, 42, 42, 45, 47, 47, 49, 49, 49, 49, 52, 55, 58, 58, 61, 61, 63, 65, 70, 70, 70, 73, 73, 74, 74, 74, 75, 77, 80, 108, 110, 110, 115, 118, 123, 151, 151, 155, 156, 156, 177], "ζ = 1/4*": [-4, -4, 9, 9, 15, 19, 19, 27, 27, 30, 32, 32, 32, 40, 41, 41, 42, 46, 47, 47, 49, 49, 50, 50, 55, 55, 60, 64, 65, 65, 66, 68, 70, 70, 73, 73, 73, 73, 75, 75, 76, 79, 110, 110, 110, 114, 119, 122, 152, 152, 155, 155, 159, 175], "ζ = 1/2": [10, 10, 10, 10, 22, 22, 22, 22, 28, 28, 36, 36, 36, 36, 38, 38, 38, 38, 48, 48, 48, 48, 52, 52, 52, 52, 65, 65, 66, 66, 69, 69, 69, 69, 73, 73, 73, 73, 75, 75, 77, 77, 110, 110, 112, 112, 121, 121, 154, 154, 154, 154, 168, 168]}}, "density_of_states": {"bin_width_cm-1": 10, "percent_of_modes": [1, 5, 9, 14, 11, 10, 15, 14, 0, 0, 2, 8, 1, 0, 3, 5, 2, 2], "percent_imaginary": 0.1}, "mean_frequency_cm-1": null, "zero_point_energy_meV_per_atom": null, "vibrational_entropy_J_per_K_mol_atoms": null, "isochoric_heat_capacity_J_per_K_mol_atoms": null}, "ground_state": {"method": "r²SCAN+rVV10", "program": "our DFT code", "energy_above_hull_meV_per_atom": 0, "magnetic_order": "none"}, "notes_on_the_results": {"notes": ["There are imaginary modes at 1 of the 6 wavevectors that were calculated. The lowest calculated mode is 9i cm⁻¹ at Γ. It has 62% of its kinetic energy on I and 38% on Rb. Rb moves furthest. So the crystal would probably distort at 0 K, unless zero-point motion prevents it. Heat can make such a structure stable, which harmonic phonons can't show.", "The sums over the modes don't count as values, since they need every mode to be real. With every imaginary mode, which is 0.1% of all, taken as a real one of the same size, the sums over the zone give a mean frequency of 68 cm⁻¹, a zero-point energy of 12.7 meV per atom, and at 298 K an entropy of 57.5 and a heat capacity of 24.6 J/(K·mol of atoms). The lowest gap in the spectrum runs from 80 to 108 cm⁻¹.", "The remaining notes are on the crystal's structure and ground state.", "The ground state's band edges weren't searched for again with spin–orbit coupling, so its gap with that may be too wide."]}, "run_times": {"this_property": ["Our DFT code, r²SCAN+rVV10 single point (18 atoms, 32 k-points): 26 s on 4 vCPUs (AMD EPYC).", "Our DFT code, r²SCAN+rVV10 single point, 39 runs: from 17 s (18 atoms, 32 k-points) to 77 s (36 atoms, 16 k-points) on 16 vCPUs, summing to 22 min.", "Our DFT code, r²SCAN DFPT permittivity and Born charges with their ground state (18 atoms, 36 k-points, further k-points of its own for the field's response): 58 s on 16 vCPUs (Intel Xeon).", "phonopy, phonon spectrum and thermal properties from given force constants (18 atoms): 3 s on 4 vCPUs (AMD EPYC).", "phonopy, phonon density of states from given force constants (18 atoms): 2 s on 4 vCPUs (AMD EPYC).", "phonopy, phonon dispersion from given force constants (18 atoms): 2 s on 4 vCPUs (AMD EPYC).", "Together these used 6.1 vCPU-hours."]}}